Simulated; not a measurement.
{"series": "Core levels after adsorption of the compounds MCl4 on β-Si₃N₄(0001) with 6.0 OH and 6.0 NH per nm²", "what_changes": "the central atom M", "about": "These values are gathered from the members' own records, and the series may have further members that aren't given here. A pair of members is compared in the methods that have both. The methods disagree on it if two put it in opposite orders, each by more than any stated margin, and it's otherwise too close to tell if one is within that margin. Signs are counted likewise. A percentage is null where the mean size is within the margin. Agreement between methods doesn't show that they're right.", "quantities": [{"quantity": "shift of the named atom's line from the free molecule's, in eV", "methods_and_checks": ["Plane-wave PAW DFT in VASP 6.6.1, as the difference of total energies with and without a core hole, corrected on a surface for the hole's periodic images. Each functional takes the same structure, which r²SCAN+rVV10 in our DFT code relaxed, mostly from a learned potential's proposal. Each element's binding energies are tied to one measured line, so the functionals' agreement on their size shows little, and it's their changes between members that test them. The runs have a frozen core, and on our test molecules r²SCAN's 2p shifts of Al, Si, P and S were on average 6 to 7% larger than all-electron PySCF's, by up to 0.6 eV, and some metals' were off by as large a share or more. A small shift whose initial- and final-state parts nearly cancel can be off by a larger one. A member with unlike atoms of an element gives the sort that its note names. Unless the quantity names an element, that atom can be of another element from one member to the next, as the one that binds comes first. Outside metals each face has its own zero, its vacuum level, so a change of binding energy between faces includes that of their potentials, and spectra wouldn't show it as it stands. Members can differ in their site and coverage, and their own records have the known errors."], "members": [{"member": "ZrCl4", "note": "3d5/2 of Zr in ZrCl4, bonded to 4 Cl, and to O of the surface; counted from free ZrCl4's Zr bonded to 4 Cl; its sort is unchecked against measurements", "r²SCAN": -1.29, "HSE06": -1.26, "PBEsol": -1.3}, {"member": "HfCl4", "note": "4f7/2 of Hf in HfCl4, bonded to 4 Cl, and to O of the surface; counted from free HfCl4's Hf bonded to 4 Cl; its sort is unchecked against measurements", "r²SCAN": -1.38, "HSE06": -1.38, "PBEsol": -1.4}], "agreement": {"margin": 0.1, "all methods": {"on_each_member's_sign": {"agree": 2, "disagree": 0}, "on_each_pair's_order": {"agree": 0, "disagree": 0, "too_close_to_tell": 1}}, "HSE06 against r²SCAN": {"on_each_member's_sign": {"agree": 2, "disagree": 0}, "on_each_pair's_order": {"agree": 0, "disagree": 0, "too_close_to_tell": 1}, "mean_difference": 0.015, "mean_absolute_difference_as_percent_of_the_mean_size": 1.1, "mean_absolute_difference_in_changes_between_members_as_percent_of_their_mean_size": null}, "PBEsol against r²SCAN": {"on_each_member's_sign": {"agree": 2, "disagree": 0}, "on_each_pair's_order": {"agree": 0, "disagree": 0, "too_close_to_tell": 1}, "mean_difference": -0.015, "mean_absolute_difference_as_percent_of_the_mean_size": 1.1, "mean_absolute_difference_in_changes_between_members_as_percent_of_their_mean_size": null}}}, {"quantity": "Cl 2p3/2 binding energy from the clean face's vacuum level, in eV", "methods_and_checks": ["Plane-wave PAW DFT in VASP 6.6.1, as the difference of total energies with and without a core hole, corrected on a surface for the hole's periodic images. Each functional takes the same structure, which r²SCAN+rVV10 in our DFT code relaxed, mostly from a learned potential's proposal. Each element's binding energies are tied to one measured line, so the functionals' agreement on their size shows little, and it's their changes between members that test them. The runs have a frozen core, and on our test molecules r²SCAN's 2p shifts of Al, Si, P and S were on average 6 to 7% larger than all-electron PySCF's, by up to 0.6 eV, and some metals' were off by as large a share or more. A small shift whose initial- and final-state parts nearly cancel can be off by a larger one. A member with unlike atoms of an element gives the sort that its note names. Unless the quantity names an element, that atom can be of another element from one member to the next, as the one that binds comes first. Outside metals each face has its own zero, its vacuum level, so a change of binding energy between faces includes that of their potentials, and spectra wouldn't show it as it stands. Members can differ in their site and coverage, and their own records have the known errors."], "members": [{"member": "ZrCl4", "note": "2p3/2 of Cl in ZrCl4, bonded to Zr; its sort is unchecked against measurements", "r²SCAN": 204.31, "HSE06": 204.31, "PBEsol": 204.36}, {"member": "HfCl4", "note": "2p3/2 of Cl in HfCl4, bonded to Hf; its sort is unchecked against measurements", "r²SCAN": 204.39, "HSE06": 204.38, "PBEsol": 204.43}], "agreement": {"margin": 0.1, "all methods": {"on_each_member's_sign": {"agree": 2, "disagree": 0}, "on_each_pair's_order": {"agree": 0, "disagree": 0, "too_close_to_tell": 1}}, "HSE06 against r²SCAN": {"on_each_member's_sign": {"agree": 2, "disagree": 0}, "on_each_pair's_order": {"agree": 0, "disagree": 0, "too_close_to_tell": 1}, "mean_difference": -0.005, "mean_absolute_difference_as_percent_of_the_mean_size": 0.0, "mean_absolute_difference_in_changes_between_members_as_percent_of_their_mean_size": null}, "PBEsol against r²SCAN": {"on_each_member's_sign": {"agree": 2, "disagree": 0}, "on_each_pair's_order": {"agree": 0, "disagree": 0, "too_close_to_tell": 1}, "mean_difference": 0.045, "mean_absolute_difference_as_percent_of_the_mean_size": 0.0, "mean_absolute_difference_in_changes_between_members_as_percent_of_their_mean_size": null}}}, {"quantity": "shift from the substrate's own line, of a surface atom that the species has changed, in eV", "methods_and_checks": ["Plane-wave PAW DFT in VASP 6.6.1, as the difference of total energies with and without a core hole, corrected on a surface for the hole's periodic images. Each functional takes the same structure, which r²SCAN+rVV10 in our DFT code relaxed, mostly from a learned potential's proposal. Each element's binding energies are tied to one measured line, so the functionals' agreement on their size shows little, and it's their changes between members that test them. The runs have a frozen core, and on our test molecules r²SCAN's 2p shifts of Al, Si, P and S were on average 6 to 7% larger than all-electron PySCF's, by up to 0.6 eV, and some metals' were off by as large a share or more. A small shift whose initial- and final-state parts nearly cancel can be off by a larger one. A member with unlike atoms of an element gives the sort that its note names. Unless the quantity names an element, that atom can be of another element from one member to the next, as the one that binds comes first. Outside metals each face has its own zero, its vacuum level, so a change of binding energy between faces includes that of their potentials, and spectra wouldn't show it as it stands. Members can differ in their site and coverage, and their own records have the known errors."], "members": [{"member": "ZrCl4", "note": "1s of surface N bonded to 2 H and 2 Si; its sort is unchecked against measurements", "r²SCAN": 3.02, "HSE06": 3.04, "PBEsol": 2.8}, {"member": "HfCl4", "note": "1s of surface N bonded to 2 H and 2 Si; its sort is unchecked against measurements", "r²SCAN": 3.03, "HSE06": 3.05, "PBEsol": 2.81}], "agreement": {"margin": 0.1, "all methods": {"on_each_member's_sign": {"agree": 2, "disagree": 0}, "on_each_pair's_order": {"agree": 0, "disagree": 0, "too_close_to_tell": 1}}, "HSE06 against r²SCAN": {"on_each_member's_sign": {"agree": 2, "disagree": 0}, "on_each_pair's_order": {"agree": 0, "disagree": 0, "too_close_to_tell": 1}, "mean_difference": 0.02, "mean_absolute_difference_as_percent_of_the_mean_size": 0.7, "mean_absolute_difference_in_changes_between_members_as_percent_of_their_mean_size": null}, "PBEsol against r²SCAN": {"on_each_member's_sign": {"agree": 2, "disagree": 0}, "on_each_pair's_order": {"agree": 0, "disagree": 0, "too_close_to_tell": 1}, "mean_difference": -0.22, "mean_absolute_difference_as_percent_of_the_mean_size": 7.3, "mean_absolute_difference_in_changes_between_members_as_percent_of_their_mean_size": null}}}]}